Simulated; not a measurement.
{"formula": "Ca8N5", "space_group": "F-43m", "property": "relaxed structure and formation energy", "method": {"name": "r²SCAN", "program": "dft", "known_error": "On compounds other than oxides and halides in our tests, it missed measured formation enthalpies by 0.06 eV per atom and volumes by 1.6% on average. Its competing phases and elements may have used any of our builds. Put on one zero, their energies agreed within 0.13 meV per atom in nine of ten, but about one magnetic run in fifty ended in another state."}, "notes": ["A learned potential took the relaxation's first steps, and DFT finished it. No distortion of lower symmetry was looked for, except any that an order of spins or orbitals brings, so the crystal may be unstable against one.", "A label such as Ca1 counts that element's sites, in the structure's order.", "The formation energy is relative to fcc Ca and N₂ molecules.", "Our list of phases has no other structure of this formula, so none was compared.", "Its gap is called direct or indirect in the zone of the magnetic cell, which is twice as large as the crystal's primitive cell and folds its bands.", "r²SCAN can choose the wrong magnetic order, or give one to a crystal that really has none."], "values": {"formation_energy_eV_per_atom": -0.896, "energy_above_hull_meV_per_atom": 44, "cohesive_energy_eV_per_atom": 4.02, "band_gap_eV": 0.65, "gap_is_direct": false, "least_direct_gap_eV": 0.88, "density_g_per_cm3": 2.45, "volume_Å3_per_atom": 20.38, "magnetic_order": "antiferromagnetic", "kind_of_order_is_decided_in_this_method": true, "net_moment_μB_per_formula_unit": 0.0, "dimensions_of_bonding": 3, "is_polar": false, "nearest_neighbours_Å": {"Ca–N": 2.37}, "neighbours": {"Ca1": "4 N (1 at 2.38 and 3 at 2.48 Å) [CaN₄ tetrahedron, angles 96 to 121°]", "Ca2": "3 N at 2.37 Å [CaN₃, with angles of 96°]", "N1": "4 Ca at 2.38 Å", "N2": "6 Ca (3 at 2.37 and 3 at 2.48 Å)"}, "shortest_distances_of_other_pairs_Å": {"Ca–Ca": 3.15}, "lowest_mixture_of_other_formulas": [{"formula": "Ca3N2", "space_group": "Ia-3", "share_of_atoms": 0.769, "formation_energy_eV_per_atom": -0.953, "structure_is_from": "the Materials Project"}, {"formula": "Ca2N", "space_group": "R-3m", "share_of_atoms": 0.231, "formation_energy_eV_per_atom": -0.897, "structure_is_from": "the Materials Project"}], "energy_above_that_mixture_meV_per_atom": 44}, "structure": {"cell": {"a": 10.195}, "sites": [["Ca", "16e", 0.1349, 0.1349, 0.1349], ["Ca", "16e", 0.6093, 0.6093, 0.6093], ["N", "4a", 0, 0, 0], ["N", "16e", 0.3776, 0.3776, 0.3776]], "relaxed_in": "r²SCAN", "before_relaxation": {"source": "a calculated one from the Alexandria database", "space_group": "F-43m", "cell": {"a": 10.251}, "sites": [["Ca", "16e", 0.1346, 0.1346, 0.1346], ["Ca", "16e", 0.6094, 0.6094, 0.6094], ["N", "4a", 0, 0, 0], ["N", "16e", 0.3776, 0.3776, 0.3776]]}}, "notes_on_the_results": {"notes": ["The hull is built from a list of measured and predicted phases of these elements, in the same method. Most of those were relaxed by a learned potential and then loosely by DFT, which in a few left the potential's cell as it was. Unlike the crystal, the competing phases and elements weren't searched for opposed orders of spins that no one atom holds, which could lower some of them.", "Through its 4 N, Ca1 shares edges with 3 Ca, and corners with 12 Ca (Ca–N–Ca 96 to 180°). Through its 3 N, Ca2 shares edges with 3 Ca, and corners with 9 Ca (Ca–N–Ca 96 to 180°).", "The relaxed crystal is itself among the listed phases, one from Alexandria.", "Each spin is spread over several atoms or lies between them. The spin density's absolute value adds up to 0.99 μB per formula unit, and the moments within atomic spheres, without their signs, to 0.19. The state that counts as parallel spins has a net moment of 1.00 μB per formula unit."]}, "run_times": {"relaxation_and_ground_state": ["The learned potential PET-MAD, first guess at the structure, which DFT may not use (13 atoms): 26 s on 4 vCPUs (Intel Xeon).", "r²SCAN single point, 6 runs (13 atoms): from 10 s (7×7×7 k-mesh) to 34 s (7×7×7 k-mesh, spin-polarised) on 4 vCPUs, summing to 2.0 min.", "r²SCAN single point, 2 runs (26 atoms, 108 k-points, spin-polarised, light settings): 16 to 37 s each on 16 vCPUs (AMD EPYC).", "r²SCAN relaxation (13 atoms, 5×5×5 k-mesh, spin-polarised, 4 steps): 16 s on 4 vCPUs (Intel Xeon 6975P-C).", "r²SCAN single point, 9 runs (spin-polarised): from 36 s (13 atoms, 4×4×4 k-mesh, light settings) to 6.8 min (26 atoms, 512 k-points) on 4 vCPUs (Intel Xeon), summing to 23 min.", "r²SCAN single point (26 atoms, 512 k-points, spin-polarised): 18 min on 4 vCPUs (Intel Xeon).", "r²SCAN single point with band energies, 2 runs (26 atoms, 256 k-points, spin-polarised): 3.8 min (bands at 8 k-points) and 12 min (bands at 35 k-points) on 4 vCPUs (Intel Xeon).", "Together these used 4.2 vCPU-hours."]}}